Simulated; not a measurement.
{"formula": "AgGaCl4", "space_group": "I-4", "property": "relaxed structure and formation energy", "method": {"name": "r²SCAN+rVV10", "program": "dft"}, "notes": ["A learned potential took the relaxation's first steps, and DFT finished it. No distortion of lower symmetry was looked for, except any that an order of spins or orbitals brings, so the crystal may be unstable against one.", "The hull is built from a list of measured and predicted phases of these elements, in the same method. Most of those were relaxed by a learned potential and then loosely by DFT, which in a few left the potential's cell as it was.", "In our tests the cohesive energies of 22 transition metals missed by 0.4 eV per atom on average, and a compound carries its elements' errors in proportion.", "The formation energy is relative to fcc Ag, α-Ga and Cl₂ molecules.", "r²SCAN+rVV10 puts Cu's and Ag's filled d levels too high, so such a compound's gap is typically 1 to 2 eV too narrow, and can close."], "structure": {"cell": {"a": 5.564, "c": 10.364}, "sites": [["Ag", "2a", 0, 0, 0], ["Ga", "2c", 0, 0.5, 0.25], ["Cl", "8g", 0.2029, 0.2447, 0.368]], "relaxed_in": "r²SCAN+rVV10", "before_relaxation": {"source": "a calculated one, made by putting other elements into a structure from the Materials Project or the Crystallography Open Database and relaxing it with the learned potential PET-OMat", "space_group": "I-4", "cell": {"a": 5.991, "c": 10.7}, "sites": [["Ag", "2a", 0, 0, 0], ["Ga", "2c", 0, 0.5, 0.25], ["Cl", "8g", 0.2073, 0.2779, 0.3676]]}}, "values": {"formation_energy_eV_per_atom": -1.157, "energy_above_hull_meV_per_atom": 17, "cohesive_energy_eV_per_atom": 3.07, "band_gap_eV": 3.66, "gap_is_direct": false, "least_direct_gap_eV": 3.71, "density_g_per_cm3": 3.31, "volume_Å3_per_atom": 26.74, "magnetic_order": "none", "dimensions_of_bonding": 3, "is_polar": false, "nearest_neighbours_Å": {"Ga–Cl": 2.19, "Ag–Cl": 2.57}, "neighbours": {"Ag": "4 Cl at 2.57 Å [AgCl₄ tetrahedron, angles 106 to 116°]", "Ga": "4 Cl at 2.19 Å [GaCl₄ tetrahedron]", "Cl": "1 Ga at 2.19 Å and 1 Ag at 2.57 Å (Ga–Cl–Ag 106°)"}, "shortest_distances_of_other_pairs_Å": {"Ag–Ga": 3.8}, "lowest_mixture_of_other_formulas": [{"formula": "GaCl3", "space_group": "P2_1/c", "share_of_atoms": 0.667, "formation_energy_eV_per_atom": -1.366, "structure_is_by_analogy": true}, {"formula": "AgCl", "space_group": "Fm-3m", "share_of_atoms": 0.333, "formation_energy_eV_per_atom": -0.673, "structure_is_from": "the Materials Project"}], "energy_above_that_mixture_meV_per_atom": -22}, "notes_on_the_results": {"notes": ["Through its 4 Cl, Ag shares corners with 4 Ga. Through its 4 Cl, Ga shares corners with 4 Ag.", "The crystal lies 17 meV per atom above another structure of this formula, one built by analogy with a form of LiGaCl₄, in space group P2_1/c. That structure has a formation energy of −1.174 eV per atom and 25.2 Å³ per atom, and is listed with 24 atoms in its primitive cell. On its own mesh of k-points, that structure's gap is 3.4 eV in r²SCAN+rVV10.", "The GaCl₃ in the mixture lies 5 meV per atom below a measured form, which is in space group C2/m (COD 8103997).", "No moments survive from a start with parallel spins.", "The band gap is indirect, from the zone-boundary point k = (0.5, 0.5, 0) to Γ. The least direct gap lies at Γ. Here k is in the reciprocal axes of the conventional cell."], "on_the_method": {"known_error": "On compounds with a large volume per atom in our tests, it missed measured formation enthalpies by 0.06 eV per atom and volumes by 1.7% on average. Its competing phases and elements may have used any of our builds. Put on one zero, their energies agreed within 0.13 meV per atom in nine of ten, but about one magnetic run in fifty ended in another state."}}, "run_times": {"relaxation_and_ground_state": ["The learned potential PET-MAD, first guess at the structure, which DFT may not use (6 atoms): 13 s on 4 vCPUs (Intel Xeon).", "r²SCAN+rVV10 single point, 2 runs (6 atoms): 7 s (4×4×4 k-mesh, spin-polarised) and 9 s (245 k-points) on 4 vCPUs (AMD EPYC).", "r²SCAN+rVV10 relaxation (6 atoms, 4×4×4 k-mesh, 7 steps): 10 s on 4 vCPUs (AMD EPYC).", "r²SCAN+rVV10 single point with band energies, 2 runs (6 atoms, 4×4×4 k-mesh): 6 s (bands at 8 k-points) and 12 s (bands at 81 k-points) on 4 vCPUs (AMD EPYC).", "Together these used 3.8 vCPU-minutes."]}}